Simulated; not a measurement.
{"formula": "Cs3RbCu2F9", "space_group": "P-3m1", "property": "orbital make-up of the electronic states", "method": {"name": "r²SCAN, with Löwdin's projections of the states", "program": "our DFT code", "known_error": "In our tests on 61 crystals, our DFT code and VASP agreed within 0.05 eV on a centre and 1 point on a share nine times in ten, but another choice of orbitals often changes a share by 10 to 60% of itself, and typically moves a centre by 0.1 eV, or by 0.3 for an early metal's d and 0.7 for a metal's p."}, "notes": ["Our DFT code projects the states on free atoms' orbitals, made orthogonal by Löwdin's method, and our own script averages over energy, so counts and shares are approximate.", "A shell's centre is the mean energy of the middle 80% of its filled states, over all its element's atoms, and its marks are the means around their 10% and 90% points. Its count includes its share of the bonds, so a formally empty shell has one too.", "What a shell has below the lowest energy that is counted, as in the 2s bands of N, O and F, is left out, so its count can be short.", "Energies are from the valence-band top, and states are counted down to −12 eV, or −17 for Cs 5p and Rb 4p. A shell may have gaps between its marks, so its centre is a mean and needn't be a level. Weight in a distant band can pull a mark far out, and the centre too.", "The shares of the highest filled and the lowest empty state are means over any states that are degenerate with them. Those within 0.3 eV can differ, since a flatter band nearby can outweigh that state.", "The rest of the states lies in shells that aren't named, such as most elements' outer s, or in no orbital, as between the atoms. Most metals' empty p shells aren't projected on, so their neighbours' counts and shares take in part of that weight.", "The empty d shell of Cs isn't projected on, so the other atoms' shares take in part of that weight.", "These states are calculated without spin–orbit coupling, which would split Cs 5p and Rb 4p.", "The remaining notes are on the crystal's structure and ground state.", "r²SCAN can choose the wrong magnetic order, or give one to a crystal that really has none."], "caution": "The crystal's structure or ground state is in some doubt; see the notes after the results.", "structure": {"cell": {"a": 6.173, "c": 7.857}, "sites": [["Cs", "1a", 0, 0, 0], ["Cs", "2d", "1/3", "2/3", 0.3322], ["Rb", "1b", 0, 0, 0.5], ["Cu", "2d", "1/3", "2/3", 0.8599], ["F", "3e", 0.5, 0, 0], ["F", "6i", 0.1889, 0.8111, 0.7174]], "relaxed_in": "r²SCAN", "starting_structure": "a calculated one from the Alexandria database"}, "values": {"filled_shells": {"Cs 5p": {"electrons_per_atom": 5.9, "centre_eV": -6.26, "lower_mark_eV": -6.7, "upper_mark_eV": -4.5}, "Rb 4p": {"electrons_per_atom": 5.9, "centre_eV": -9.02, "lower_mark_eV": -9.1, "upper_mark_eV": -7.7}, "Cu 3d": {"electrons_per_atom": 8.9, "centre_eV": -3.29, "lower_mark_eV": -5.4, "upper_mark_eV": -1.4}, "F 2p": {"electrons_per_atom": 5.7, "centre_eV": -3.05, "lower_mark_eV": -5.3, "upper_mark_eV": -1.8}}, "shares_within_0.3_eV_of_the_valence_band_top_percent": {"Cu 3d": 63, "F 2p": 33, "the rest": 4}, "shares_within_0.3_eV_of_the_conduction_band_bottom_percent": {"Cu 3d": 62, "F 2p": 35, "the rest": 3}, "shares_of_the_highest_filled_state_percent": {"Cu 3d": 62, "F 2p": 34, "the rest": 4}, "shares_of_the_lowest_empty_state_percent": {"Cu 3d": 60, "F 2p": 37, "the rest": 3}}, "ground_state": {"method": "r²SCAN", "program": "our DFT code", "energy_above_hull_meV_per_atom": 47, "magnetic_order": "antiferromagnetic"}, "notes_on_the_results": {"notes": ["The highest energy at which Cs 5p holds most of the states is −5.77 eV, with no empty range between that and the next filled states. The highest energy at which Rb 4p holds most of the states is −8.87 eV, and the next band begins 1.90 eV above that.", "The remaining notes are on the crystal's structure and ground state.", "In its magnetic order, a distortion strains the crystal by up to 2.2% and shifts atoms by up to 0.06 Å, which is averaged out in the structure that is given.", "Without a U, the gap in r²SCAN of a compound with moments on an open d shell can be several times too narrow."]}, "run_times": {"this_property": ["Our DFT code, r²SCAN single point with density of states (30 atoms, 6×6×6 k-mesh, 11×11×11 k-mesh for the density of states, spin-polarised): 13 min on 16 vCPUs (Intel Xeon)."]}}